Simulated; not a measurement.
{"formula": "VAlB4", "space_group": "Immm", "property": "electric field gradients and quadrupole couplings", "method": {"name": "r²SCAN", "program": "dft", "known_error": "In our tests on 74 crystals, none a known magnet or with a U, 83 quadrupole couplings lay typically 10% from the measured ones, but small ones can be far off, and in four salts with nearly degenerate d orbitals Fe's Mössbauer splittings were mostly 1.6 to 3 times too large."}, "notes": ["The gradients are for atoms at rest. Vzz is the tensor's principal value of largest size. A coupling is the size of eQVzz/h, for the isotope's tabulated quadrupole moment Q (Stone, IAEA, INDC(NDS)-0833, 2021).", "The gradients are those of the magnetic state, whose order, uneven filling of the orbitals or slight distortion can give a site a gradient or an asymmetry that the structure's symmetry forbids. Where it makes a site's atoms differ, the largest is given. An NQR line leaves out the hyperfine field of that order, which would split it.", "The remaining notes are on the crystal's structure and ground state.", "r²SCAN can give a metal moments that are too large, or that the real one lacks, and can choose the wrong order."], "caution": "Some of these results are doubtful; see the notes after them.", "structure": {"cell": {"a": 2.958, "b": 5.122, "c": 6.447}, "sites": [["V", "2a", 0, 0, 0], ["Al", "2c", 0.5, 0.5, 0], ["B", "8l", 0, 0.3348, 0.2485]], "relaxed_in": "r²SCAN", "starting_structure": "a calculated one from the Alexandria database"}, "values": {"sites": {"V": {"Vzz_1e21_V_per_m2": -0.91, "asymmetry": 0.91, "isotope": "51V", "quadrupole_coupling_size_MHz": 1.14, "highest_NQR_line_MHz": 0.223}, "Al": {"Vzz_1e21_V_per_m2": 0.77, "asymmetry": 0.3, "Vzz_axis": "along c", "isotope": "27Al", "quadrupole_coupling_size_MHz": 2.72, "highest_NQR_line_MHz": 0.803}, "B": {"Vzz_1e21_V_per_m2": 0.91, "asymmetry": 0.3, "isotope": "11B", "quadrupole_coupling_size_MHz": 0.895, "highest_NQR_line_MHz": 0.454}}}, "ground_state": {"method": "r²SCAN", "program": "dft", "energy_above_hull_meV_per_atom": 22, "magnetic_order": "antiferromagnetic"}, "notes_on_the_results": {"notes": ["By Löwdin's projections, Al's p orbital along the axis of Vzz holds 0.42 electrons, and the two across it 0.51 each on average. These counts move charge from anions to cations, so they compare only between sites with like neighbours, and to about 0.03 electron. In our tests an imbalance of under 0.2 electron followed the gradient poorly.", "At V and B, a coarser mesh of k-points may change the gradient by up to a quarter, or by 0.04 × 10²¹ V/m² where it is small.", "Where the asymmetry is near 1, Vzz's sign and axis say little."]}, "run_times": {"this_property": ["r²SCAN single point with electric field gradients, 2 runs (12 atoms, spin-polarised): 39 s (972 k-points) and 70 s (2,025 k-points) on 16 vCPUs (AMD EPYC).", "r²SCAN single point (12 atoms, 972 k-points, spin-polarised): 36 s on 16 vCPUs (AMD EPYC).", "Together these used 39 vCPU-minutes."]}}